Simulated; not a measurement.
{"formula": "Cs2TlWCl6", "space_group": "Fm-3m", "property": "refractive index and optical absorption", "method": {"name": "r²SCAN+U+rVV10 by independent particles, moved to HSE06's gap, without excitons, local fields, phonons or spin–orbit coupling", "program": "dft", "known_error": "We have no test on magnets, and in our tests on 54 other crystals with direct gaps over 1.2 eV, it missed the refractive index measured below the gap by 3% on average."}, "notes": ["In a magnet one shift for all transitions is crude, and those within an ion's own shell, which colour many such crystals, are missing. With Tl, spin–orbit coupling could lower the edge by anything from almost nothing to about 1.2 eV, and no value from this spectrum is corrected for that. If p, d or f levels of Tl and W form a band edge, spin–orbit coupling mixes them, which can brighten a weak or forbidden transition, though not one that parity forbids.", "Spin–orbit coupling, which is left out, may change the gap and this spectrum.", "The onsets share the error of HSE06's gap. In our one test on a magnet of a 4d or 5d metal HSE06's gap was about 2 eV wider than the measured one, and in 44 magnetic insulators of 3d metals it missed by 0.7 eV on average.", "The remaining notes are on the crystal's structure and ground state.", "The magnetic orders were compared without spin–orbit coupling, which is strong on W, and can change which is lowest.", "r²SCAN+U+rVV10 can choose the wrong magnetic order, or give one to a crystal that really has none."], "caution": "Some of these results are doubtful; see the notes after them.", "structure": {"cell": {"a": 10.878}, "sites": [["Cs", "8c", 0.25, 0.25, 0.25], ["Tl", "4a", 0, 0, 0], ["W", "4b", 0.5, 0.5, 0.5], ["Cl", "24e", 0.2739, 0, 0]], "relaxed_in": "r²SCAN+U+rVV10 (U = 3 eV on W)", "starting_structure": "a calculated one from the Alexandria database"}, "values": {"refractive_index_at_long_wavelengths": 1.92, "electronic_permittivity": 3.7, "refractive_index_at_589_nm": 2.0, "abbe_number": 15, "onset_of_direct_absorption_at_1_per_μm_eV": 3.32, "onset_above_band_gap_eV": 0.13, "onset_of_direct_absorption_at_10_per_μm_eV": 3.93, "direct_absorption_at_589_nm_per_μm": 0, "efficiency_of_an_ideal_solar_cell_0.5_μm_thick_by_direct_absorption_percent": 1.8}, "ground_state": {"method": "r²SCAN+U+rVV10", "program": "dft", "energy_above_hull_meV_per_atom": 10, "magnetic_order": "antiferromagnetic"}, "notes_on_the_results": {"notes": ["Every transition is moved down by 0.60 eV, which makes the least direct gap 3.24 eV, as in HSE06. The band gap in HSE06 is 3.19 eV, and without phonons nothing is absorbed between the two.", "The transition across r²SCAN+U+rVV10's least direct gap is forbidden or nearly so: its Kane energy 2|p|²/m is under 0.01 eV. The first transition at that point whose mean Kane energy is 1 eV or more lies 0.60 eV higher.", "The polarisations' onsets lie close together: their spread, from where one reaches 1 per μm to where all do, is 0.04 eV.", "Up to 10 eV, the mean ε₂, smoothed by 0.1 eV, has peaks of 4.2 at 4.3 eV, 3.7 at 5.3 eV, 3.5 at 6.5 eV and 3.1 at 7.8 eV.", "Sunlight (AM1.5G) offers 1.1 mA/cm² above the band gap of 3.19 eV, of which a film 500 nm thick on a mirror, with no reflection at its front, absorbs 0.7. With only the radiative loss of a perfect absorber with that gap, a film's efficiency would be 1.8%.", "The order of its spins splits polarisations that the given structure makes alike, so the spread of the onsets is unsure, and the birefringence may owe something to that order.", "The remaining notes are on the crystal's structure and ground state.", "The gap in r²SCAN+U+rVV10 may be too narrow, but a U on Mo or W can also open a gap in a crystal that is really a metal."]}, "run_times": {"this_property": ["HSE06 single point with band energies (20 atoms, 16 k-points, bands at 2 k-points, spin-polarised): 26 s on 16 vCPUs (AMD EPYC).", "PBEsol+U single point (20 atoms, 4 k-points, spin-polarised): 6 s on 4 vCPUs (AMD EPYC).", "HSE06 single point (20 atoms, 16 k-points, spin-polarised): 17 s on 16 vCPUs (AMD EPYC).", "r²SCAN+U+rVV10 single point with independent-particle optics (20 atoms, 64 k-points, 208 bands, k·p interpolation between the k-points, spin-polarised): 37 s on 16 vCPUs (AMD EPYC).", "r²SCAN+U+rVV10 single point with independent-particle optics (20 atoms, 64 k-points, 1 k-point for the optics, 63 empty bands, spin-polarised): 24 s on 16 vCPUs (AMD EPYC).", "Together these used 28 vCPU-minutes."]}}